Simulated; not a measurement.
{"formula": "NiAl2S4", "space_group": "Imma", "property": "relaxed structure and formation energy", "method": {"name": "r²SCAN", "program": "dft", "known_error": "On compounds other than oxides and halides in our tests, it missed measured formation enthalpies by 0.06 eV per atom and volumes by 1.6% on average. Its competing phases and elements may have used any of our builds. Put on one zero, their energies agreed within 0.13 meV per atom in nine of ten, but about one magnetic run in fifty ended in another state."}, "notes": ["A learned potential took the relaxation's first steps, and DFT finished it. No distortion of lower symmetry was looked for, except any that an order of spins or orbitals brings, so the crystal may be unstable against one.", "The hull is built from a list of measured and predicted phases of these elements, in the same method. Most of those were relaxed by a learned potential and then loosely by DFT, which in a few left the potential's cell as it was.", "In our tests the cohesive energies of 22 transition metals missed by 0.4 eV per atom on average, and a compound carries its elements' errors in proportion.", "A label such as Al1 counts that element's sites, in the structure's order.", "The formation energy is relative to ferromagnetic fcc Ni, fcc Al and orthorhombic S₈.", "Its gap is called direct or indirect in the zone of the magnetic cell, which is twice as large as the crystal's primitive cell and folds its bands.", "r²SCAN can choose the wrong magnetic order, or give one to a crystal that really has none."], "caution": "Some of these results are doubtful; see the notes after them.", "structure": {"cell": {"a": 6.957, "b": 7.23, "c": 9.727}, "sites": [["Ni", "4e", 0, 0.25, 0.6376], ["Al", "4a", 0, 0, 0], ["Al", "4c", 0.25, 0.25, 0.25], ["S", "8h", 0, 0.0236, 0.2467], ["S", "8i", 0.2345, 0.25, 0.0027]], "relaxed_in": "r²SCAN", "before_relaxation": {"source": "a guess, made by putting other elements into another crystal's structure, and relaxing or resizing it with learned potentials", "space_group": "Fd-3m", "origin_choice": 2, "cell": {"a": 9.915}, "sites": [["Ni", "8a", 0.125, 0.125, 0.125], ["Al", "16d", 0.5, 0.5, 0.5], ["S", "32e", 0.2576, 0.2576, 0.2576]]}}, "values": {"formation_energy_eV_per_atom": -0.999, "energy_above_hull_meV_per_atom": 28, "cohesive_energy_eV_per_atom": 4.38, "band_gap_eV": 0.34, "gap_is_direct": true, "least_direct_gap_eV": 0.34, "density_g_per_cm3": 3.27, "volume_Å3_per_atom": 17.48, "magnetic_order": "antiferromagnetic", "kind_of_order_is_decided_in_this_method": false, "net_moment_μB_per_formula_unit": 0.0, "dimensions_of_bonding": 3, "is_polar": false, "nearest_neighbours_Å": {"Ni–S": 2.28, "Al–S": 2.39}, "neighbours": {"Ni": "4 S (2 at 2.28 and 2 at 2.30 Å) [NiS₄ tetrahedron, angles 107 to 121°]", "Al1": "6 S (2 at 2.41 and 4 at 2.44 Å) [AlS₆ octahedron, angles 84 to 96°]", "Al2": "6 S (4 at 2.39 and 2 at 2.41 Å) [AlS₆ octahedron, angles 87 to 93°]", "S1": "1 Ni at 2.28 Å and 3 Al (2 at 2.39 and 1 at 2.41 Å)", "S2": "1 Ni at 2.30 Å and 3 Al (1 at 2.41 and 2 at 2.44 Å)"}, "shortest_distances_of_other_pairs_Å": {"Al–Al": 3.48, "Ni–Al": 3.96}, "lowest_mixture_of_other_formulas": [{"formula": "Al2S3", "space_group": "I4_1/amd", "share_of_atoms": 0.714, "formation_energy_eV_per_atom": -1.244, "structure_is_from": "the Materials Project"}, {"formula": "NiS", "space_group": "P6_3/mmc", "share_of_atoms": 0.286, "formation_energy_eV_per_atom": -0.486}], "energy_above_that_mixture_meV_per_atom": 28}, "notes_on_the_results": {"notes": ["The crystal's relaxation began in space group Fd-3m with 14 atoms in the primitive cell, and didn't keep that symmetry.", "Through its 4 S, Ni shares corners with 12 Al. Through its 6 S, each Al shares edges with 6 Al, and corners with 6 Ni.", "No other structure of this formula was found to lie lower.", "The magnetic order is undecided, since the states that were compared may fill their orbitals differently.", "Without a U, the gap in r²SCAN of a compound with moments on an open d shell can be several times too narrow."]}, "run_times": {"relaxation_and_ground_state": ["The learned potential PET-OMat, first guess at the structure, which DFT may not use (14 atoms): 7 s on 4 vCPUs (AMD EPYC).", "r²SCAN single point, 5 runs (14 atoms): from 7 s (6×6×6 k-mesh, light settings) to 14 s (7×7×7 k-mesh, spin-polarised) on 4 vCPUs (AMD EPYC), summing to 52 s.", "r²SCAN single point, 6 runs (28 atoms, spin-polarised): from 15 s (108 k-points, light settings) to 38 s (200 k-points) on 16 vCPUs (AMD EPYC), summing to 2.3 min.", "r²SCAN relaxation, 2 runs (spin-polarised, 6 steps): 9 s (14 atoms, 6×6×6 k-mesh) and 29 s (28 atoms, 96 k-points) on 16 vCPUs (AMD EPYC).", "r²SCAN single point, 2 runs (28 atoms, 108 k-points, spin-polarised, light settings): 17 to 18 s each on 16 vCPUs (AMD EPYC).", "r²SCAN single point with band energies, 3 runs (28 atoms, 90 k-points, spin-polarised): from 18 s (bands at 7 k-points) to 37 s (bands at 72 k-points) on 16 vCPUs (AMD EPYC), summing to 79 s.", "Together these used 81 vCPU-minutes."]}}